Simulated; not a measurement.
{"formula": "Cs2NaBiBr6", "space_group": "Fm-3m", "property": "relaxed structure and formation energy", "method": {"name": "r²SCAN+rVV10", "program": "dft"}, "notes": ["A learned potential took the relaxation's first steps, and DFT finished it. No distortion of lower symmetry was looked for, except any that an order of spins or orbitals brings, so the crystal may be unstable against one.", "The values with spin–orbit coupling rest on a further run, with no atom moved. All the others leave it out. In our tests on four compounds of Pb, formation energies lay 0.12 eV per atom below measured enthalpies on average without the coupling, and 0.03 below with it.", "The hull is built from a list of measured and predicted phases of these elements, in the same method. Most of those were relaxed by a learned potential and then loosely by DFT, which in a few left the potential's cell as it was.", "Without spin–orbit coupling, which lowers free atoms of Tl, Pb, Bi and Po, the cohesive energy is too high.", "The formation energy is relative to bcc Cs, bcc Na, rhombohedral Bi and solid Br₂.", "The relaxed crystal is itself among the listed phases, one from the Materials Project.", "Without spin–orbit coupling, the gap in r²SCAN+rVV10 of a compound of Pb, Bi or Po can be far wider than the real one, as it is in PbTe and Bi₂Te₃.", "With spin–orbit coupling a gap in r²SCAN+rVV10 is usually too narrow, so it needn't be nearer the real one than the gap without."], "structure": {"cell": {"a": 11.333}, "sites": [["Cs", "8c", 0.25, 0.25, 0.25], ["Na", "4a", 0, 0, 0], ["Bi", "4b", 0.5, 0.5, 0.5], ["Br", "24e", 0.2501, 0, 0]], "relaxed_in": "r²SCAN+rVV10", "before_relaxation": {"source": "a calculated one from the Materials Project", "space_group": "Fm-3m", "cell": {"a": 11.65}, "sites": [["Cs", "8c", 0.25, 0.25, 0.25], ["Na", "4a", 0, 0, 0], ["Bi", "4b", 0.5, 0.5, 0.5], ["Br", "24e", 0.2534, 0, 0]]}}, "values": {"formation_energy_eV_per_atom": -1.562, "energy_above_hull_meV_per_atom": 8, "cohesive_energy_eV_per_atom": 2.97, "band_gap_eV": 3.47, "gap_is_direct": false, "least_direct_gap_eV": 3.68, "density_g_per_cm3": 4.46, "volume_Å3_per_atom": 36.39, "magnetic_order": "none", "formation_energy_with_spin_orbit_eV_per_atom": -1.521, "band_gap_with_spin_orbit_eV": 2.7, "least_direct_gap_with_spin_orbit_eV": 2.96, "dimensions_of_bonding": 3, "is_polar": false, "nearest_neighbours_Å": {"Bi–Br": 2.83, "Na–Br": 2.83, "Cs–Br": 4.01}, "neighbours": {"Cs": "12 Br at 4.01 Å [CsBr₁₂ cuboctahedron]", "Na": "6 Br at 2.83 Å [NaBr₆ octahedron]", "Bi": "6 Br at 2.83 Å [BiBr₆ octahedron]", "Br": "1 Bi at 2.83 Å, 1 Na at 2.83 Å and 4 Cs at 4.01 Å"}, "lowest_mixture_of_other_formulas": [{"formula": "Cs3Bi2Br9", "space_group": "P6_3/mmc", "share_of_atoms": 0.467, "formation_energy_eV_per_atom": -1.427, "structure_is_by_analogy": true}, {"formula": "Cs3BiBr6", "space_group": "P4_2/m", "share_of_atoms": 0.333, "formation_energy_eV_per_atom": -1.632, "structure_is_from": "OQMD"}, {"formula": "NaBr", "space_group": "Fm-3m", "share_of_atoms": 0.2, "formation_energy_eV_per_atom": -1.8, "structure_is_from": "the Materials Project"}], "energy_above_that_mixture_meV_per_atom": 8}, "notes_on_the_results": {"notes": ["Through its 6 Br, Na shares corners with 6 Bi. Through its 6 Br, Bi shares corners with 6 Na. That count leaves out Cs.", "The Cs₃Bi₂Br₉ in the mixture lies 4 meV per atom below a measured form, which is in space group P-3m1 (COD 2106376).", "Another structure of this formula, one from OQMD in space group I4/m, lies 3 meV per atom below the crystal, which counts as a tie, and has nearly the same volume.", "No moments survive from a start with parallel spins.", "The band gap is indirect, from W to L. The least direct gap lies at L."], "on_the_method": {"known_error": "On compounds with a large volume per atom in our tests, it missed measured formation enthalpies by 0.06 eV per atom and volumes by 1.7% on average. Its competing phases and elements may have used any of our builds. Put on one zero, their energies agreed within 0.13 meV per atom in nine of ten, but about one magnetic run in fifty ended in another state."}}, "run_times": {"relaxation_and_ground_state": ["The learned potential PET-MAD, first guess at the structure, which DFT may not use (10 atoms): 10 s on 4 vCPUs (AMD EPYC).", "r²SCAN+rVV10 single point, 2 runs (10 atoms): 16 s (3×3×3 k-mesh, spin-polarised) and 16 s (16 k-points) on 4 vCPUs (Intel Xeon).", "r²SCAN+rVV10 relaxation (10 atoms, 3×3×3 k-mesh, 5 steps): 19 s on 4 vCPUs (Intel Xeon).", "r²SCAN+rVV10 relaxation (10 atoms, 5×5×5 k-mesh, 2 steps): 7 s on 16 vCPUs (Intel Xeon).", "r²SCAN+rVV10 single point with band energies, 2 runs (10 atoms, 3×3×3 k-mesh): 22 s (bands at 21 k-points) and 23 s (bands at 22 k-points) on 4 vCPUs (Intel Xeon).", "r²SCAN+rVV10+SOC single point with band energies, 2 runs (10 atoms, 16 k-points): 9 s (bands at 10 k-points) and 16 s (with a search for the band edges over many further k-points) on 16 vCPUs (Intel Xeon).", "Together these used 16 vCPU-minutes."]}}